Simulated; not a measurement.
{"material": "amorphous SiO₂", "defect": "interstitial N", "method": "These results are calculated by density functional theory, in the hybrid HSE06 unless a key names another functional. The film is modelled by 6 periodic cells, with no surface, which were chosen from 12 for a low energy, a wide gap and few dangling bonds. First the learned potential PET-MAD-S 1.6 quenched them from the melt at about 80 K/ps, with springs to keep hot anions from pairing. r²SCAN then aged each by keeping whichever of over 100 local disturbances lowered it, and r²SCAN+rVV10 relaxed it to zero stress. Plain r²SCAN then relaxed its atoms once more. Each site is a random hollow of a cell. The film only relaxes about the defect, and isn't melted or annealed with it, so an impurity that was there during growth may be bonded otherwise. The search can move the defect by a bond or more, and to another place at each charge. Our plane-wave PAW DFT code relaxed each charge at fixed volume and spin, first in r²SCAN (500 eV) from distorted starts and from the neighbouring charges' structures, and then in HSE06 (450 eV) from the best of those, at the k-point (¼, ¼, ¼), with Γ too for the band edges. Spin–orbit coupling and zero-point motion are left out. Charged cells have Kumagai and Oba's correction, and vertical levels that of Gake et al., both in our own code, with the film's dielectric constants from perturbation theory in r²SCAN, at Γ in one to three of its cells.", "known_error": "In our tests, mostly on vacancies, H and main-group guests in oxides and nitrides, a site's thermodynamic level in HSE06 moved by 0.05 eV in VASP at the same structures (root mean square), by 0.2 in a cell four times as large, and by 0.2 with 60% more starts, which moved a mean of six sites by 0.1. Most hardly moved, and a few by 1 eV or more. Those starts moved HSE06's vertical levels by 0.4 eV, and formation energies in both HSE06 and r²SCAN by 0.2, apart from two sites in Si₃N₄. Where we compared them, HSE06's gaps of such cells lay from about 1.5 eV under measured ones (SiO₂ and AlN) to about 1 over (Nb₂O₅), so whether a level near an edge is in a real film's gap isn't settled.", "check_against_measurements": "In HSE06, eleven vertical levels in amorphous oxides were 0.9 eV from measured absorption, photoemission and detrapping energies (root mean square), which misses our bar of 0.6, though an absorption also has the attraction that these leave out. The error in a change was 1.2 eV, against 2.1 for predicting none. HSE06's thermodynamic levels in two silicate glasses failed against redox potentials in melts: under 80% of pairs were in order, and changes were worse than predicting none. A melt compensates each charge and these cells don't, and the errors follow the defect's charge, by about 1 eV for each unit.", "warnings": ["Some of these results are doubtful; see the notes after them."], "definitions": "A level is the Fermi level at which two relaxed charges are equal in energy, whatever barrier lies between them. A vertical level keeps the atoms of its first charge, and has no attraction between electron and hole. Each method's edges are its own highest filled and lowest empty levels of the same cell with nothing added. They can be tail states, and they and the film's own traps can lie on the miscoordinated atoms that a fast quench leaves. U is the level at which a charge gains an electron less that at which it loses one. It is given only at sites where every carrier is on or beside the defect, so its mean needn't be the difference of the mean levels. A carrier counts as spread if under about half of it lies in a sphere of 15 atoms' volume. So small a cell can't hold a shallow, hydrogen-like state. A state with no unpaired electron is spin-restricted. Each method has its own state of each charge, which is the lowest that it found, except that one with a spread carrier has to be 0.7 eV lower to count, and one with a carrier trapped elsewhere 0.5 eV. Charges that weren't tried can be lower, as the film itself can trap further carriers. A bond is any contact within 0.45 Å of the covalent radii's sum that no third atom bridges at over 80°. Formation energies have the Fermi level at the method's own valence edge, and exchange atoms with N₂ molecules. They leave out what the glass itself gained, where undoing the defect shows a gain. An atom's spin or share is that in its Voronoi cell.", "charges_tried": ["+1", "0", "−1", "−2"], "charges_left_out_as_too_large_for_the_cell": ["−3"], "site": "3 of 6", "place_angstrom": [7.22, 10.98, 1.94], "the_host_cells_atoms_by_number_of_bonds_in_r2scan": {"O": {"2": 72}, "Si": {"4": 36}}, "structure_before_relaxing_made_from_the_r2scan_host": {"lattice_angstrom": [[11.573, 0.278, -0.173], [0.278, 11.647, -0.398], [-0.173, -0.398, 12.012]], "positions_angstrom": {"O1": [11.55, 1.8, 0.83], "O2": [6.22, 11.76, 7.34], "O3": [9.06, 4.94, 7.55], "O4": [9.46, 1.67, 4.5], "O5": [2.82, 9.29, 10.07], "O6": [7.83, 0.16, 9.58], "O7": [5.97, 9.45, 3.18], "O8": [5.04, 8.09, 9.3], "O9": [9.36, 8.62, 0.98], "O10": [10.92, 0.62, 6.37], "O11": [7.13, 5.08, 9.16], "O12": [0.29, 8.32, 0.13], "O13": [6.18, 2.17, 6.28], "O14": [11.46, 4.52, 8.47], "O15": [6.84, 6.25, 6.73], "O16": [9.42, 6.23, 2.07], "O17": [9.95, 2.42, 8.13], "O18": [7.97, 3.73, 5.26], "O19": [4.25, 6.67, 6.3], "O20": [4.4, 7.66, 2.12], "O21": [3.64, 11.32, 11.55], "O22": [7.16, 9.54, 8.37], "O23": [1.06, 10.72, 11.32], "O24": [9.03, 8.34, 3.58], "O25": [0.81, 1.28, 8.5], "O26": [10.84, 4.31, 1.14], "O27": [2.21, 3.88, 9.85], "O28": [11.27, 8.5, 5.04], "O29": [9.69, 3.98, 3.41], "O30": [7.28, 8.12, 10.61], "O31": [9.84, 0.25, 11.17], "O32": [7.1, 7.46, 2.0], "O33": [9.38, 9.54, 9.69], "O34": [6.67, 11.41, 4.75], "O35": [1.03, 6.26, 1.43], "O36": [5.77, 2.05, 1.22], "O37": [2.91, 9.65, 0.79], "O38": [0.55, 5.64, 10.83], "O39": [10.62, 11.47, 8.32], "O40": [3.7, 2.53, 2.79], "O41": [3.81, 9.52, 7.5], "O42": [4.88, 0.26, 3.14], "O43": [10.87, 10.9, 0.81], "O44": [11.3, 9.16, 2.58], "O45": [2.97, 0.24, 9.46], "O46": [2.83, 4.79, 7.46], "O47": [3.2, 2.32, 7.94], "O48": [2.83, 7.27, -0.07], "O49": [8.33, 0.5, 6.56], "O50": [5.54, 6.06, 10.92], "O51": [5.14, 8.74, -0.09], "O52": [2.07, 9.24, 5.57], "O53": [10.55, 3.68, 5.95], "O54": [6.18, 2.53, 3.71], "O55": [4.28, 10.4, 4.9], "O56": [2.76, 7.27, 8.41], "O57": [4.34, 1.89, 10.96], "O58": [8.51, 7.28, 8.47], "O59": [1.81, 7.33, 3.75], "O60": [1.57, 6.69, 6.22], "O61": [5.64, 11.17, 9.85], "O62": [9.91, 10.68, 4.3], "O63": [0.06, 3.0, 11.02], "O64": [4.72, 4.18, 9.17], "O65": [2.75, 4.99, 2.92], "O66": [5.87, 7.0, 4.3], "O67": [11.7, 5.56, 3.37], "O68": [1.82, 3.33, 1.11], "O69": [5.49, 4.56, 5.28], "O70": [2.43, 0.01, 6.89], "O71": [6.23, 3.59, 11.29], "O72": [4.28, 4.17, 0.85], "Si73": [10.28, 3.91, 7.55], "Si74": [9.55, 11.15, 9.48], "Si75": [2.54, 10.13, 11.44], "Si76": [1.23, 6.99, 0.02], "Si77": [10.85, 9.31, 1.02], "Si78": [2.36, 0.97, 8.18], "Si79": [3.82, 8.29, 0.74], "Si80": [5.73, 7.65, 10.69], "Si81": [1.28, 7.89, 5.18], "Si82": [9.57, 0.42, 5.51], "Si83": [10.37, 9.19, 3.91], "Si84": [8.11, 8.6, 9.3], "Si85": [7.85, 5.89, 7.96], "Si86": [3.59, 8.6, 8.82], "Si87": [5.63, 6.13, 5.65], "Si88": [6.75, 11.07, 8.69], "Si89": [8.7, 7.67, 2.13], "Si90": [5.91, 4.7, 10.13], "Si91": [0.65, 4.19, 10.08], "Si92": [2.87, 6.34, 7.09], "Si93": [5.47, 10.8, 3.89], "Si94": [10.89, 1.11, 7.92], "Si95": [5.82, 7.87, 2.92], "Si96": [3.24, 10.19, 6.12], "Si97": [6.72, 0.65, 6.44], "Si98": [4.03, 0.35, 10.66], "Si99": [0.32, 3.05, 0.6], "Si100": [9.45, 3.27, 4.8], "Si101": [10.43, 5.05, 2.49], "Si102": [5.29, 3.13, 0.09], "Si103": [1.47, 5.98, 2.95], "Si104": [3.26, 3.78, 8.63], "Si105": [3.12, 3.77, 1.92], "Si106": [5.14, 1.8, 2.71], "Si107": [6.44, 3.27, 5.12], "Si108": [11.2, 0.36, 0.21], "N109": [7.22, 10.98, 1.94]}}, "gap_in_hse06_ev": 7.48, "gap_in_r2scan_ev": 6.37, "levels": [{"charges": "+1/0", "above_valence_edge_in_hse06_ev": 2.19, "below_conduction_edge_in_hse06_ev": 5.29, "above_valence_edge_in_r2scan_ev": 1.29}, {"charges": "0/−1", "above_valence_edge_in_hse06_ev": 4.8, "below_conduction_edge_in_hse06_ev": 2.67, "above_valence_edge_in_r2scan_ev": 3.85}, {"charges": "−1/−2", "above_valence_edge_in_hse06_ev": 5.95, "below_conduction_edge_in_hse06_ev": 1.53, "above_valence_edge_in_r2scan_ev": 4.85}], "vertical_levels": [{"from_charge": "+1", "to_charge": "0", "above_valence_edge_in_hse06_ev": 3.87, "below_conduction_edge_in_hse06_ev": 3.61}, {"from_charge": "0", "to_charge": "+1", "above_valence_edge_in_hse06_ev": 0.57, "below_conduction_edge_in_hse06_ev": 6.91}, {"from_charge": "0", "to_charge": "−1", "above_valence_edge_in_hse06_ev": 7.33, "below_conduction_edge_in_hse06_ev": 0.15}, {"from_charge": "−1", "to_charge": "0", "above_valence_edge_in_hse06_ev": 2.33, "below_conduction_edge_in_hse06_ev": 5.14}, {"from_charge": "−2", "to_charge": "−1", "above_valence_edge_in_hse06_ev": 3.75, "below_conduction_edge_in_hse06_ev": 3.73}], "u_by_charge_in_hse06_ev": {"0": 2.61, "−1": 1.14}, "states_in_hse06": [{"charge": "+1", "unpaired_electrons": 0, "carriers": "on or beside the defect", "lowest_of_the_charges_tried_at_fermi_levels": "below 2.19 eV", "formation_energy_in_hse06_ev": 1.88, "formation_energy_in_r2scan_ev": 2.77, "correction_included_in_hse06_ev": 0.5, "bonds_of_the_added_N": "O at 1.19, Si at 1.92, Si at 1.94 Å", "new_bonds_between_anions": ["O36–N109 at 1.19 Å"], "unpaired_electrons_tried_in_either_method": [0, 2], "starts": {"HSE06": 1, "r²SCAN": 31}, "largest_force_ev_per_angstrom": 0.021, "relaxed_positions_of_atoms_that_moved_over_0.15_angstrom": {"O18": [7.96, 3.76, 5.1], "O29": [9.75, 3.86, 3.3], "O36": [6.88, 1.33, 1.07], "O40": [3.54, 2.42, 2.7], "O41": [3.67, 9.48, 7.54], "O42": [4.72, 0.17, 3.27], "O54": [5.99, 2.55, 3.75], "O55": [4.3, 10.25, 5.01], "Si102": [5.27, 3.26, 0.0], "Si106": [4.94, 1.7, 2.93], "N109": [6.18, 13.61, 0.87]}}, {"charge": "0", "unpaired_electrons": 1, "carriers": "on or beside the defect", "lowest_of_the_charges_tried_at_fermi_levels": "above 2.19 eV and below 4.80 eV", "formation_energy_in_hse06_ev": 4.07, "formation_energy_in_r2scan_ev": 4.06, "bonds_of_the_added_N": "O at 1.30, Si at 1.76, Si at 1.77 Å", "new_bonds_between_anions": ["O36–N109 at 1.30 Å"], "atoms_with_most_spin": [{"atom": "O36", "spin": 0.61, "from_the_added_atom_angstrom": 1.3, "bonds": "N at 1.30 Å"}, {"atom": "N109", "spin": 0.33}], "other_minima": [{"uncorrected_energy_over_this_in_hse06_ev": 0.1, "unpaired_electrons": 1}, {"uncorrected_energy_over_this_in_hse06_ev": 0.87, "unpaired_electrons": 3}], "unpaired_electrons_tried_in_either_method": [1, 3], "starts": {"HSE06": 3, "r²SCAN": 33}, "largest_force_ev_per_angstrom": 0.03, "relaxed_positions_of_atoms_that_moved_over_0.15_angstrom": {"O13": [6.31, 2.2, 6.37], "O36": [6.87, 1.23, 0.95], "O54": [6.07, 2.5, 3.82], "N109": [6.13, 13.64, 0.83]}}, {"charge": "−1", "unpaired_electrons": 0, "carriers": "on or beside the defect", "lowest_of_the_charges_tried_at_fermi_levels": "above 4.80 eV and below 5.95 eV", "formation_energy_in_hse06_ev": 8.88, "formation_energy_in_r2scan_ev": 7.91, "correction_included_in_hse06_ev": 0.34, "bonds_of_the_added_N": "O at 1.43, Si at 1.71, Si at 1.71 Å", "new_bonds_between_anions": ["O36–N109 at 1.43 Å"], "other_minima": [{"uncorrected_energy_over_this_in_hse06_ev": 0.61, "unpaired_electrons": 2}], "unpaired_electrons_tried_in_either_method": [0, 2], "starts": {"HSE06": 2, "r²SCAN": 27}, "largest_force_ev_per_angstrom": 0.013, "relaxed_positions_of_atoms_that_moved_over_0.15_angstrom": {"O25": [0.86, 1.17, 8.65], "O36": [5.8, 0.83, 0.12], "O45": [3.14, 0.24, 9.62], "O57": [4.22, 2.04, 10.87], "O61": [5.59, 10.98, 9.7], "Si78": [2.45, 0.91, 8.38], "Si98": [4.3, 0.37, 10.92], "N109": [5.93, 13.56, 0.65]}}, {"charge": "−2", "unpaired_electrons": 1, "carriers": "on or beside the defect", "lowest_of_the_charges_tried_at_fermi_levels": "above 5.95 eV", "formation_energy_in_hse06_ev": 14.83, "formation_energy_in_r2scan_ev": 12.76, "correction_included_in_hse06_ev": 1.47, "bonds_of_the_added_N": "Si at 1.73, Si at 1.79 Å", "atoms_with_most_spin": [{"atom": "N109", "spin": 0.87}], "unpaired_electrons_tried_in_either_method": [1], "starts": {"HSE06": 1, "r²SCAN": 22}, "largest_force_ev_per_angstrom": 0.012, "relaxed_positions_of_atoms_that_moved_over_0.15_angstrom": {"O2": [6.22, 11.49, 7.1], "O3": [9.02, 4.86, 7.77], "O4": [9.62, 1.79, 4.48], "O5": [2.6, 9.4, 9.83], "O6": [7.81, 0.12, 9.36], "O7": [6.27, 9.16, 3.4], "O8": [4.94, 8.3, 9.39], "O11": [7.03, 5.15, 9.26], "O13": [6.02, 1.94, 6.16], "O14": [11.41, 4.52, 8.69], "O16": [9.72, 6.33, 2.07], "O17": [9.96, 2.36, 8.27], "O18": [7.96, 3.53, 5.52], "O20": [4.66, 7.43, 2.08], "O21": [3.56, 11.36, 11.33], "O23": [0.94, 10.9, 11.03], "O26": [10.76, 4.09, 1.44], "O27": [2.2, 3.7, 9.83], "O29": [9.57, 4.32, 3.74], "O31": [9.68, 0.28, 11.14], "O32": [7.29, 7.24, 2.04], "O34": [6.63, 11.3, 4.39], "O35": [1.0, 6.06, 1.44], "O36": [5.86, 2.16, 1.17], "O37": [2.64, 9.8, 0.55], "O38": [0.88, 5.69, 10.87], "O40": [3.87, 2.53, 2.86], "O42": [5.07, 0.23, 2.87], "O43": [10.89, 10.86, 0.65], "O45": [3.09, 0.31, 9.26], "O47": [3.14, 2.38, 7.78], "O48": [2.88, 7.45, 0.4], "O49": [8.24, 0.47, 6.32], "O50": [5.3, 6.2, 10.87], "O51": [5.05, 8.94, 0.02], "O52": [2.15, 9.28, 5.41], "O53": [10.55, 3.69, 6.14], "O54": [6.34, 2.56, 3.65], "O55": [4.44, 10.51, 4.96], "O57": [4.46, 1.88, 10.87], "O61": [5.68, 11.18, 9.7], "O62": [10.04, 10.78, 4.17], "O63": [0.1, 3.14, 11.28], "O66": [6.04, 6.71, 4.3], "O67": [11.85, 5.46, 3.48], "O68": [1.75, 3.15, 1.43], "O69": [5.51, 4.41, 5.42], "O71": [6.11, 3.76, 11.32], "O72": [4.1, 4.06, 0.77], "Si73": [10.26, 3.87, 7.74], "Si75": [2.41, 10.22, 11.23], "Si76": [1.38, 7.01, 0.17], "Si79": [3.85, 8.69, 1.18], "Si80": [5.55, 7.8, 10.81], "Si87": [5.71, 5.99, 5.68], "Si88": [6.74, 10.98, 8.51], "Si90": [5.75, 4.84, 10.16], "Si91": [0.73, 4.21, 10.23], "Si93": [5.3, 10.51, 3.51], "Si95": [5.98, 7.66, 2.95], "Si97": [6.61, 0.41, 6.13], "Si98": [4.08, 0.36, 10.51], "Si99": [0.29, 3.01, 0.8], "Si100": [9.45, 3.33, 4.98], "Si101": [10.49, 5.07, 2.68], "Si106": [5.3, 1.78, 2.67], "Si107": [6.44, 3.12, 5.16], "Si108": [11.12, 0.38, 0.08], "N109": [4.01, 9.72, 2.55]}}], "notes_on_the_results": {"warnings": ["HSE06 often shares a hole between two O in silica, as at five of our six sites of Al there, where spin resonance finds it on one."]}}